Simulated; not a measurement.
{"formula": "Zr3C2", "space_group": "P-3m1", "property": "Bader charges", "method": {"name": "r²SCAN, with Bader's analysis of the density", "program": "our DFT code", "known_error": "In our tests on over 100 crystals, our DFT code's and VASP's mean charges of an element differed by 0.01 e in the median, and by about 0.3 e at most, in perchlorates, where our DFT code's match a calculation with all the electrons."}, "notes": ["Sites are numbered by element in the order of the structure's list, and are given only where an element's atoms differ by 0.05 e or more.", "A Bader charge is not an oxidation state: in a salt it's usually smaller, and in an alloy it also counts how the atoms share the space.", "Our own script averages the atoms' charges, and gives any maximum of the density on a bond between two like atoms of a non-metal or metalloid to those atoms.", "Electrons between the atoms, as in an electride, count as an atom's unless the density has a maximum there."], "caution": "The crystal's structure or ground state is in some doubt; see the notes after the results.", "values": {"mean_charges_e": {"Zr": 1.45, "C": -2.17}, "charges_of_unlike_sites_e": {"Zr1": 1.9, "Zr2": 1.23}, "mean_basin_volumes_Å3": {"Zr": 16.2, "C": 15.0}}, "structure": {"cell": {"a": 3.347, "c": 8.12}, "sites": [["Zr", "1a", 0, 0, 0], ["Zr", "2d", "1/3", "2/3", 0.3177], ["C", "2d", "1/3", "2/3", 0.8263]], "relaxed_in": "r²SCAN", "starting_structure": "a calculated one from the Alexandria database"}, "ground_state": {"method": "r²SCAN", "program": "our DFT code", "energy_above_hull_meV_per_atom": 39, "magnetic_order": "antiferromagnetic"}, "notes_on_the_results": {"notes": ["The remaining notes are on the crystal's structure and ground state.", "The crystal lies 39 meV per atom above another structure of this formula, one from OQMD in space group Fddd.", "Only some starts reach its moments, and DFT often gives such a metal moments that the real one lacks, so this one's may not be real."]}, "run_times": {"this_property": ["Our DFT code, r²SCAN single point with Bader charges (5 atoms, 1,125 k-points, spin-polarised): 69 s on 4 vCPUs (AMD EPYC)."]}}